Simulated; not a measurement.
{"formula": "YCd4O(BO3)3", "space_group": "Cm", "property": "second-order optical susceptibility", "method": {"name": "r²SCAN perturbation theory to third order, for the electrons at low frequency with the ions held", "program": "The DFT code, with our own scripts for the figures over directions", "known_error": "In our tests on 17 crystals with gaps over 1.5 eV in r²SCAN, a main entry was typically 15% from the one measured with infrared light and at worst 3 times it, in NaNO₂, and small entries were far rougher."}, "notes": ["The response has local fields but no excitons, and keeps r²SCAN's own gap, which is about 2.7 eV on its k-mesh, though a mesh can miss the band edges.", "d is half of χ⁽²⁾, in Voigt's notation with x along a, y along b and z normal to both. Symmetry, and Kleinman's at low frequency, gives the entries that aren't listed, and all change sign in the inverted crystal.", "A powder's d is Kurtz and Perry's root mean square over orientations, which ignores phase matching. The largest d is a size, without its sign.", "Miller's ratio is the powder's d over the cube of the mean linear susceptibility.", "The remaining notes are on the crystal's structure and ground state.", "The gap in r²SCAN is typically 20 to 30% too narrow, by our tests."], "caution": "Some of these results are doubtful; see the notes after them.", "structure": {"cell": {"a": 7.924, "b": 15.726, "c": 3.491, "beta": 99.99}, "sites": [["Y", "2a", 0.0006, 0, -0.0041], ["Cd", "4b", 0.1401, 0.3882, 0.3351], ["Cd", "4b", 0.2615, 0.184, 0.6337], ["B", "2a", 0.3693, 0, 0.7062], ["B", "4b", 0.4513, 0.3039, 0.0868], ["O", "2a", 0.195, 0, 0.5832], ["O", "2a", 0.8236, 0, 0.4231], ["O", "4b", 0.0879, 0.1417, 0.0681], ["O", "4b", 0.2901, 0.324, 0.8919], ["O", "4b", 0.4556, 0.0763, 0.7671], ["O", "4b", 0.476, 0.2323, 0.3129]], "relaxed_in": "r²SCAN", "starting_structure": "a measured one from the Crystallography Open Database"}, "values": {"powder_d_pm_per_V": 2.18, "largest_d_with_pump_and_harmonic_polarised_alike_pm_per_V": 3.79, "light_polarised_for_that_d": "at θ = 53° from z and φ = 0° from x", "d_pm_per_V": {"d12": 2.38, "d11": -1.7, "d32": 1.63, "d31": -1.59, "d13": -1.11, "d33": -0.6}, "refractive_indices_for_light_polarised": {"at θ = 20° from z and φ = 180° from x": 1.851, "along b": 1.892, "at θ = 70° from z and φ = 0° from x": 1.926}, "miller_ratio_pm_per_V": 0.128}, "ground_state": {"method": "r²SCAN", "program": "dft", "energy_above_hull_meV_per_atom": 5, "magnetic_order": "none"}, "notes_on_the_results": {"notes": ["A polar vibration, at 11 cm⁻¹, is too near zero to tell whether the crystal would distort."]}, "run_times": {"this_property": ["r²SCAN DFPT Raman tensors and χ⁽²⁾ with their ground state (18 atoms, 63 k-points, further k-points of its own for the field's response): 2.0 min on 16 vCPUs (AMD EPYC)."]}}